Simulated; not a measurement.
{"formula": "Hf2BiP", "space_group": "P6_3/mmc", "property": "orbital make-up of the electronic states", "method": {"name": "r²SCAN, with Löwdin's projections of the states", "program": "our DFT code", "known_error": "In our tests on 61 crystals, our DFT code and VASP agreed within 0.05 eV on a centre and 1 point on a share nine times in ten, but another choice of orbitals often changes a share by 10 to 60% of itself, and typically moves a centre by 0.1 eV, or by 0.3 for an early metal's d and 0.7 for a metal's p."}, "notes": ["Our DFT code projects the states on free atoms' orbitals, made orthogonal by Löwdin's method, and our own script averages over energy, so counts and shares are approximate.", "A shell's centre is the mean energy of the middle 80% of its filled states, over all its element's atoms, and its marks are the means around their 10% and 90% points. Its count includes its share of the bonds, so a formally empty shell has one too.", "Energies are from the Fermi level, and states are counted down to −17 eV. A shell may have gaps between its marks, so its centre is a mean and needn't be a level. Weight in a distant band can pull a mark far out, and the centre too.", "Densities of states are of both spins, and are converged to about 5%, except beside narrow peaks and in dips. Those at the Fermi level are averaged over about 0.1 eV, so beside a steep edge they take in its tail.", "The rest of the states lies in shells that aren't named, such as most elements' outer s, or in no orbital, as between the atoms. Most metals' empty p shells aren't projected on, so their neighbours' counts and shares take in part of that weight.", "These states are calculated without spin–orbit coupling, which would split Bi 6p and Hf 5d."], "structure": {"cell": {"a": 3.836, "c": 13.338}, "sites": [["Hf", "4f", "1/3", "2/3", 0.598], ["Bi", "2c", "1/3", "2/3", 0.25], ["P", "2a", 0, 0, 0]], "relaxed_in": "r²SCAN", "starting_structure": "a calculated one, made by putting other elements into a structure from the Materials Project or the Crystallography Open Database and relaxing it with the learned potential PET-OMat"}, "values": {"filled_shells": {"Hf 5d": {"electrons_per_atom": 3.2, "centre_eV": -2.89, "lower_mark_eV": null, "upper_mark_eV": -0.5}, "Bi 6s": {"electrons_per_atom": 1.6, "centre_eV": -11.33, "lower_mark_eV": -12.4, "upper_mark_eV": -9.3}, "Bi 6p": {"electrons_per_atom": 3.6, "centre_eV": -2.93, "lower_mark_eV": -5.3, "upper_mark_eV": -0.9}, "P 3p": {"electrons_per_atom": 3.7, "centre_eV": -4.52, "lower_mark_eV": -6.1, "upper_mark_eV": -3.0}}, "states_at_the_fermi_level_per_eV_per_atom": 0.23, "mean_states_per_eV_per_atom_in_ranges_from_the_fermi_level": {"−1.5 to 0 eV": 0.48, "−0.3 to 0 eV": 0.27, "0 to 0.3 eV": 0.19, "0 to 1.5 eV": 0.35}, "shares_at_the_fermi_level_percent": {"Hf 5d": 86, "Bi 6p": 5, "P 3p": 2, "Bi 6s": 1, "the rest": 5}, "states_at_the_fermi_level_per_eV_per_atom_of_its_element": {"Hf 5d": 0.4, "Bi 6s": 0.007, "Bi 6p": 0.048, "P 3p": 0.019}}, "ground_state": {"method": "r²SCAN", "program": "our DFT code", "energy_above_hull_meV_per_atom": 0, "magnetic_order": "none"}, "notes_on_the_results": {"notes": ["Part of Hf 5d lies far down, among the s bands, which pull its lower mark down to −8.5 eV, so that isn't given as a value.", "Within 1.5 eV of the Fermi level the density of states, per eV and atom and averaged over about 0.1 eV, is highest (0.83) at −0.70 eV. It stays above half of that from −1.18 to −0.33 eV. Within 1.5 eV of the Fermi level it is lowest (0.18) at +0.15 eV."]}, "run_times": {"this_property": ["Our DFT code, r²SCAN single point with density of states (8 atoms, 363 k-points, 2,000-point k-mesh for the density of states): 48 s on 4 vCPUs (AMD EPYC)."]}}